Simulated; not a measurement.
{"formula": "CsAcPtO3", "space_group": "C2/m", "property": "effective masses", "method": {"name": "r²SCAN without spin–orbit coupling or phonons, as the bare bands' conductivity masses, averaged over each edge's carriers at 300 K", "program": "The DFT code and BoltzTraP2 26.3.1"}, "notes": ["A carrier's mass is the harmonic mean over directions.", "The distance to the next band is the least at one k-point, among the states within 0.1 eV of the edge.", "Spin–orbit coupling on its heavy atoms can change the masses markedly.", "Values are capped at 50 mₑ. A heavier mass is only rough, and the interpolation's noise can make it far too light.", "Coordinates of k are in the reciprocal axes of the conventional cell."], "caution": "Some of these results are doubtful; see the notes after them.", "values": {"electron_mass_mₑ": 0.4, "electron_masses_by_direction_mₑ": {"along b": 0.14, "at 2° from a": 2.6, "at 2° from the normal to the ab plane": "over 50"}, "electron_density_of_states_mass_mₑ": 1.8, "effective_density_of_conduction_states_at_300_K_per_cm3": 5.9e+19, "conduction_bottom_at": "zone-boundary point k = (1, 0, 0)", "distance_to_the_next_conduction_band_eV": 0.11, "hole_mass_mₑ": 2.6, "hole_masses_by_direction_mₑ": {"along b": 0.96, "along c": 11, "normal to the bc plane": "over 50"}, "hole_density_of_states_mass_mₑ": 6.2, "effective_density_of_valence_states_at_300_K_per_cm3": 3.9e+20, "valence_top_at": "zone-boundary point k = (0.5, 0.5, 0)", "distance_to_the_next_valence_band_eV": 0.35}, "structure": {"cell": {"a": 13.985, "b": 4.046, "c": 8.402, "beta": 105.46}, "sites": [["Cs", "4i", 0.1384, 0, 0.0609], ["Pt", "4i", 0.49, 0, 0.7076], ["Ac", "4i", 0.1499, 0, 0.5804], ["O", "4i", 0.0084, 0, 0.3232], ["O", "4i", 0.3353, 0, 0.6244], ["O", "4i", 0.3574, 0, 0.2327]], "relaxed_in": "r²SCAN", "starting_structure": "a calculated one from the Alexandria database"}, "ground_state": {"method": "r²SCAN", "program": "dft", "energy_above_hull_meV_per_atom": 30, "magnetic_order": "none"}, "notes_on_the_results": {"notes": ["Electrons, whose edge lies at the zone-boundary point k = (1, 0, 0): 0.14 mₑ along b, 2.65 at 2° from a and 79 at 2° from the normal to the ab plane, with a harmonic mean of 0.40. Their density-of-states mass, with all bands and valleys, is 1.77 mₑ. At the edge's own wavevector, the next band lies 0.22 eV higher. Among the states within 0.1 eV of the edge, that vertical distance falls to about 0.11 eV.", "Holes, whose edge lies at the zone-boundary point k = (0.5, 0.5, 0): 0.96 mₑ along b, 10.9 along c and 180 normal to the bc plane, with a harmonic mean of 2.64. Their density-of-states mass, with all bands and valleys, is 6.22 mₑ. At the edge's own wavevector, the next band lies 0.41 eV lower. Among the states within 0.1 eV of the edge, that vertical distance falls to about 0.35 eV.", "The gap of these bands, 0.71 eV, is well under HSE06's with spin–orbit coupling, 2.11, so a light band's mass is probably too light.", "The remaining notes are on the crystal's structure and ground state.", "In our tests on compounds of Rh, Ir, Pd, Pt or Au with oxygen or a halogen, so narrow a gap in r²SCAN was typically 45 to 65% narrower than HSE06's, which may itself be too wide."], "on_the_method": {"known_error": "These bands' gap is far from HSE06's, which our tests don't cover, and a light band's mass can then be off by a factor of two or more."}}, "run_times": {"this_property": ["r²SCAN single point with band energies, 5 runs (12 atoms, 120 k-points): from 18 s (bands at 69 k-points) to 40 s (bands at 320 k-points) on 16 vCPUs (Intel Xeon), summing to 2.4 min.", "BoltzTraP2, band interpolation and Boltzmann transport (12 atoms, 5 bands, 575 irreducible k-points): 5 s on 4 vCPUs (Intel Xeon).", "Together these used 39 vCPU-minutes."]}}